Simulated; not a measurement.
{"formula": "C7H8ClNO", "space_group": "P2_1/c", "property": "Bader charges", "method": {"name": "r²SCAN+rVV10, with Bader's analysis of the density", "program": "our DFT code", "known_error": "In our tests on over 100 crystals, our DFT code's and VASP's mean charges of an element differed by 0.01 e in the median, and by about 0.3 e at most, in perchlorates, where our DFT code's match a calculation with all the electrons."}, "notes": ["Sites are numbered by element in the order of the structure's list, and are given only where an element's atoms differ by 0.05 e or more.", "A Bader charge is not an oxidation state: in a salt it's usually smaller, and in an alloy it also counts how the atoms share the space.", "Our own script averages the atoms' charges, and gives any maximum of the density on a bond between two like atoms of a non-metal or metalloid to those atoms.", "The remaining notes are on the crystal's structure and ground state.", "In a crystal of molecules, the gap in r²SCAN+rVV10 was typically 35 to 45% narrower than by G₀W₀ in our tests."], "structure": {"cell": {"a": 8.291, "b": 6.751, "c": 13.052, "beta": 103.61}, "sites": [["C", "4e", 0.003, 0.1396, 0.3851], ["C", "4e", 0.1874, 0.1295, 0.4206], ["C", "4e", 0.2158, 0.0896, 0.232], ["C", "4e", 0.2881, 0.1198, 0.3387], ["C", "4e", 0.3164, 0.0755, 0.1617], ["C", "4e", 0.4456, 0.6226, 0.201], ["C", "4e", 0.4601, 0.1355, 0.3724], ["H", "4e", 0.0379, 0.7238, 0.1876], ["H", "4e", 0.043, 0.4876, 0.1308], ["H", "4e", 0.0483, 0.7003, 0.0519], ["H", "4e", 0.0825, 0.0766, 0.2019], ["H", "4e", 0.2712, 0.0462, 0.0781], ["H", "4e", 0.3118, 0.6329, 0.1823], ["H", "4e", 0.438, 0.5906, 0.3545], ["H", "4e", 0.4804, 0.6596, 0.0455], ["O", "4e", 0.2591, 0.121, 0.5132], ["N", "4e", 0.4811, 0.0948, 0.1969], ["Cl", "4e", 0.2268, 0.6144, 0.4033]], "relaxed_in": "r²SCAN+rVV10", "starting_structure": "a measured one from the Crystallography Open Database"}, "values": {"mean_charges_e": {"C": 0.28, "H": 0.17, "O": -1.19, "N": -1.37, "Cl": -0.77}, "charges_of_unlike_sites_e": {"C1": -0.08, "C2": 1.07, "C3": 0.0, "C4": -0.01, "C5": 0.48, "C6": 0.48, "C7": 0.04, "H1": 0.05, "H2": 0.07, "H3": 0.08, "H4": 0.14, "H5": 0.19, "H6": 0.14, "H7": 0.52, "H8": 0.15}, "mean_basin_volumes_Å3": {"C": 9.6, "H": 5.4, "O": 16.6, "N": 13.3, "Cl": 36.5}}, "ground_state": {"method": "r²SCAN+rVV10", "program": "our DFT code", "energy_above_hull_meV_per_atom": 220, "magnetic_order": "none"}, "notes_on_the_results": {"notes": ["The remaining notes are on the crystal's structure and ground state.", "Its volume ends 8% smaller than in the measured structure from which it began. The calculation leaves out thermal and zero-point expansion."]}, "run_times": {"this_property": ["Our DFT code, r²SCAN+rVV10 single point with Bader charges (72 atoms, 60 k-points): 22 s on 16 vCPUs (AMD EPYC)."]}}